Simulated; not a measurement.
{"reaction": "[Pd(C₃H₂O₄)(H₂O)₂] + C₃H₂O₄²⁻ ⇌ [Pd(C₃H₂O₄)₂]²⁻ + 2 H₂O", "what": "Binding of C₃H₂O₄²⁻, to give Pd(II) with 2 × malonate, at a net charge of −2", "ligand": {"name": "malonate", "as_a_neutral_molecule": "C₃H₄O₄", "SMILES_without_its_movable_protons,_and_with_its_donors_numbered": "[O-:1]C(=[O:2])CC([O-:3])=[O:4]"}, "about": "An equilibrium in water at 25 °C and infinite dilution, of the sort that decides what wet etches, cleans and polishes dissolve and keep in solution. A complex here has one central atom, and is given in its lowest form found, with whatever number of bound waters that has. Ions and ligands are crossed to fill series, so many of these species would really precipitate, polymerise or react further, or form too slowly to be seen, and none of that is considered.", "series": ["Binding of C₃H₂O₄²⁻, to give M(II) with 2 × malonate, at a net charge of −2", "Binding of L, with a charge of −2, to give Pd(II) with 2 × L, at a net charge of −2", "Binding of C₃H₂O₄²⁻, to give Pd(II) with n × malonate, at a net charge of +2 − 2n"], "method": {"solvent": "There are two models of the water, both inside a continuum. The fuller one gives each solute 12 explicit outer waters, beyond any that are bound to its centre. The other has no outer waters. The continuum has no hydrogen bonds, and hydrates small or highly charged ions too weakly, so without outer waters a reaction that neutralises charge is often too favourable by many powers of ten.", "structures": "The learned potential OrbMol-v2, with a cheap continuum and corrections from DFT, searched the number of bound waters, the donors, the protons' places, the shape and the conformation. The lowest forms were then relaxed in B3LYP-D4 by PySCF, in C-PCM water with SMD's radii, with def2-SVP on H to F, def2-TZVP on heavier atoms (less the main groups' f functions), and diffuse functions on N, chalcogens and halogens. They were ranked by their free energy in ωB97M-V, the main method, less 8 kJ/mol for each bound water, which is our estimate of its gain from outer waters. The lowest was given outer waters, as were any close second and any likely form with one or two more bound waters, which may last only among outer ones. The lowest of those was then taken, by that method and the potential's vibrations, or by DFT's own where those were in doubt. It's used in every method. The model with no outer waters uses the form from which that cluster was begun, which needn't be its own lowest. Except under its clusters, a species is described below as it is with no outer waters.", "outer_waters": "The learned potential searched about 250 arrangements of the outer waters on that form, and B3LYP-D4 relaxed the whole of the likeliest cluster in which the solute keeps its protons and ligands. Its vibrations are from one-sided differences of DFT's forces, less the potential's estimate of their anharmonic error. A solute X has the chemical potential of X(H₂O)₁₂, less that of (H₂O)₁₂ at a twelfth of the liquid's concentration. One minimum so stands for the liquid's many arrangements. Bound waters may come off as it relaxes, which leaves more than 12 outer ones, and those further ones are subtracted at water's own chemical potential. The solute's conformation isn't searched again among the waters, so it may keep an inner hydrogen bond that they would really open. A free ligand, or an ion with only water's ligands, usually has the mean of two or three independent searches. Any CCSD(T) value with outer waters is ωB97M-V's, plus what CCSD(T) changes in the reaction without them, in which each proton is for this counted as H₃O⁺ less H₂O. There is none if a species has another form among the waters.", "free_energies": "All methods share the terms for nuclear motion: a rigid rotor with B3LYP-D4's unscaled harmonic vibrations, from differences of its forces, with Grimme's free-rotor entropy for modes under about 100 cm⁻¹. Small imaginary wavenumbers, which waters' nearly free turns often give, count as real. The terms include the spin's multiplicity and the symmetry number, which for a complex and its clusters is that of its donors on the nearest ideal polyhedron, halved if it's chiral and its ligand isn't. A linear complex has the whole molecule's, if that is larger. Other forms, conformers and orbital degeneracy aren't counted. Solutes are at 1 mol/L, and water is the pure liquid.", "stand_ins": "So it searched again, with a closed-shell element standing in for the centre, for the forms and outer waters of [Pd(C₃H₂O₄)₂]²⁻. DFT relaxed both results with the real element, and the second was taken if it was clearly lower or a new form.", "energies": "Final energies are single points by PySCF, in the def2-TZVPD basis with density fitting, in SMD's continuum of water at 25 °C, with SMD18's radii for Br and I and at least 2 Å for each metal. Elements past Kr have def2's scalar-relativistic core potentials, and there is no other relativity, no spin–orbit coupling and no counterpoise correction. The second continuum is C-PCM, with 1.2 times the van der Waals radii (1.32 Å for H, and at least 2.4 Å for metals) and no surface tensions. The values in a vacuum are on the same structures. There most ions with two or more negative charges don't bind their last electrons, which only the basis holds in. CCSD(T) is a composite estimate of its basis limit in a vacuum, with ωB97M-V's solvation energy added: Hartree–Fock in quadruple zeta, MP2's correlation extrapolated from triple and quadruple zeta (both by PySCF), and Psi4's DLPNO-CCSD(T) less its local MP2 in triple zeta, with its normal cut-offs, but for a tight one on pairs and looser ones on triples. The bases are jun-cc-pV(n+d)Z for H, B to F and Al to Cl, cc-pwCVnZ for the d block, and aug-cc-pwCVnZ less its highest diffuse shell for the heavier p block, with core potentials from Cu on. The d block's outer cores and the heavier p block's d shells are correlated, and other cores are frozen. On 14 small reactions of ours, the local approximation was 0.014 eV (0.6% of their mean size) from canonical CCSD(T) on average, and at most 0.04 eV (3%), and bound every complex a little too weakly.", "water": "With outer waters, a water molecule's chemical potential is the step from (H₂O)₁₂ to (H₂O)₁₃, by the means of about 16 searches of each. Without them, it's that of one molecule in the continuum, at 55.34 mol/L.", "properties": "Charges, spins and Wiberg's bond orders are of ωB97M-V's orbitals in SMD, in intrinsic atomic orbitals that are built on the free atoms' Hartree–Fock orbitals. The frontier levels are that calculation's too, where the lowest empty one is often a diffuse state, and the dipole is about the centre of mass.", "tests": "Of 464 species that were searched again with twice the starts, 13 came out over 14 kJ/mol lower with outer waters, which is 2.5 powers of ten in a constant, and 13 as much higher. The largest fall was 25 kJ/mol. Of 925 searches of outer waters on ions that had several, 1 ended over 25 kJ/mol above their middle one, or the lower of two. Such a stray is left out, but wouldn't be noticed in a complex with a ligand, which nearly always has only one. In 189 reactions with no outer waters, ωB97M-V/def2-QZVPPD was 2.9 kJ/mol from the main method on average (4.2% of their free energies' mean size). In 189 reactions with no outer waters, ωB97M-V by Psi4 was 0.9 kJ/mol from the main method on average (1.3% of their free energies' mean size).", "runs": "The runs below include those on rival forms, whose warnings needn't apply to the forms that are used."}, "results": [{"model": "with 12 outer waters", "equation": "[Pd(C₃H₂O₄)(H₂O)₂] + C₃H₂O₄²⁻ ⇌ [Pd(C₃H₂O₄)₂]²⁻ + 2 H₂O", "known_error": "Against 553 binding constants that were measured, or follow from measured constants, ωB97M-V's values with 12 outer waters were 2.5 powers of ten off on average (50% of their mean size), with a mean error of +1.8. The other methods' average misses were: PBE0-D3(BJ) 3.3, r²SCAN-D4 2.9, CCSD(T) 2.5 (on 131). Between like-charged cases that differ only in the ion or the ligand, the 2741 changes were off by 67% of their measured mean size, and 92% of the 1754 of a power of ten or more had the right sign. Within one oxidation state, the 2708 changes were off by 67% of their measured mean size, and 92% of the 1736 of a power of ten or more had the right sign. The check of ωB97M-V, whose marks were 2 powers of ten, 50% and 85%, was missed. For the 172 with a ligand that we class, like this one, as binding by two donors, the mean error was +2.3, with a standard deviation of 1.8. For the 9 with this case's charges, the mean error was +1.2, with a standard deviation of 2.5. For the 11 with this ion, the mean error was +0.3, with a standard deviation of 1.9. For the 6 with this ligand, the mean error was +1.2, with a standard deviation of 2.1.", "scatter": "Independent searches of one solute's outer waters scatter by about 6 kJ/mol, which here is a standard deviation of about 1.5 in the value.", "log₁₀ K of binding": {"ωB97M-V": 5.6, "PBE0-D3(BJ)": 5.8, "r²SCAN-D4": 5.9, "CCSD(T)": 6.1}, "agreement": "The 4 methods agree in sign, and span 0.5, or 9% of ωB97M-V's value. They share the structures and the model of the water, whose errors aren't in that spread."}, {"model": "with no outer waters", "equation": "[Pd(C₃H₂O₄)(H₂O)₂] + C₃H₂O₄²⁻ ⇌ [Pd(C₃H₂O₄)₂]²⁻ + 2 H₂O", "known_error": "Against 553 binding constants that were measured, or follow from measured constants, ωB97M-V's values with no outer waters were 9.3 powers of ten off on average (185% of their mean size), with a mean error of +9.3. The other methods' average misses were: PBE0-D3(BJ) 10.0, r²SCAN-D4 10.1, LC-ωPBE-D3(BJ) 10.4, CCSD(T) 9.1 (on 188). Between like-charged cases that differ only in the ion or the ligand, the 2741 changes were off by 121% of their measured mean size, and 93% of the 1754 of a power of ten or more had the right sign. Within one oxidation state, the 2708 changes were off by 120% of their measured mean size, and 93% of the 1736 of a power of ten or more had the right sign. The check of ωB97M-V, whose marks were 2 powers of ten, 50% and 85%, was missed. For the 172 with a ligand that we class, like this one, as binding by two donors, the mean error was +9.8, with a standard deviation of 4.6. For the 9 with this case's charges, the mean error was +9.2, with a standard deviation of 4.6. For the 11 with this ion, the mean error was +6.0, with a standard deviation of 3.2. For the 6 with this ligand, the mean error was +11.8, with a standard deviation of 3.9.", "log₁₀ K of binding": {"ωB97M-V": 15.7, "PBE0-D3(BJ)": 16.4, "r²SCAN-D4": 17.5, "LC-ωPBE-D3(BJ)": 16.2, "CCSD(T)": 16.2}, "agreement": "The 5 methods agree in sign, and span 1.8, or 11% of ωB97M-V's value. They share the structures and the model of the water, whose errors aren't in that spread.", "in_another_continuum": {"ωB97M-V in C-PCM": 22.2}}], "free_energy's_parts_kJ_per_mol": {"ωB97M-V energy in a vacuum": -432.2, "ωB97M-V SMD solvation": 343.4, "B3LYP-D4 nuclear motion, with spin and symmetry": -0.6, "total with no outer waters": -89.4, "ωB97M-V change to the model with outer waters": 57.4, "total with 12 outer waters": -32.0}, "species": [{"species": "[Pd(C₃H₂O₄)(H₂O)₂]", "spin": "singlet", "spins_tried": ["singlet"], "coordination_number": 4, "shape": "square planar", "opposite_each_other": ["H₂O and carboxyl O of C₃H₂O₄", "H₂O and carboxyl O of C₃H₂O₄"], "bonds_to_the_centre": [{"donor": "carboxyl O of C₃H₂O₄", "B3LYP-D4_lengths_Å": [1.984, 1.984], "ωB97M-V_bond_orders": [0.43, 0.43]}, {"donor": "H₂O", "B3LYP-D4_lengths_Å": [2.084, 2.084], "ωB97M-V_bond_orders": [0.26, 0.26]}], "ωB97M-V_charges_e": {"Pd": 1.01, "C₃H₂O₄": -1.37, "H₂O, on average": 0.18}, "most_positive_proton": {"on": "O", "ωB97M-V_charge_e": 0.448, "B3LYP-D4_bond_length_Å": 0.974}, "ωB97M-V_levels_eV": {"highest filled": -10.059, "lowest empty": -0.242}, "ωB97M-V_dipole_D": 19.03, "ωB97M-V_SMD_solvation_energy_kJ_per_mol": -198.2, "CCSD_T1_diagnostic": 0.0211, "B3LYP-D4_zero_point_energy_kJ_per_mol": 277.1, "symmetry_number": 2, "searched": {"relaxations by the learned potential": 440, "constitutions ranked by DFT": 31, "forms that DFT began to relax": 9}, "its_clusters_with_outer_waters": [{"hydrogen_bonds_given_to_the_outer_waters": 4, "hydrogen_bonds_taken_from_them": 5, "ωB97M-V_charge_on_them_e": 0.07, "B3LYP-D4_bonds_to_the_centre_Å": {"carboxyl O of C₃H₂O₄": [1.985, 1.988], "H₂O": [2.056, 2.06]}, "ωB97M-V_chemical_potential_less_that_with_no_outer_waters_kJ_per_mol": -19.4}]}, {"species": "C₃H₂O₄²⁻", "spin": "singlet", "ωB97M-V_most_negative_donor's_charge_e": -0.79, "ωB97M-V_levels_eV": {"highest filled": -9.178, "lowest empty": 1.145}, "ωB97M-V_dipole_D": 4.65, "ωB97M-V_SMD_solvation_energy_kJ_per_mol": -908.0, "CCSD_T1_diagnostic": 0.0183, "B3LYP-D4_zero_point_energy_kJ_per_mol": 134.9, "symmetry_number": 1, "searched": {"relaxations by the learned potential": 176, "constitutions ranked by DFT": 1, "forms that DFT began to relax": 2}, "its_clusters_with_outer_waters": [{"hydrogen_bonds_given_to_the_outer_waters": 0, "hydrogen_bonds_taken_from_them": 9, "ωB97M-V_charge_on_them_e": -0.65, "ωB97M-V_chemical_potential_less_that_with_no_outer_waters_kJ_per_mol": -29.5}, {"hydrogen_bonds_given_to_the_outer_waters": 0, "hydrogen_bonds_taken_from_them": 9, "ωB97M-V_charge_on_them_e": -0.65, "ωB97M-V_chemical_potential_less_that_with_no_outer_waters_kJ_per_mol": -34.2}, {"hydrogen_bonds_given_to_the_outer_waters": 0, "hydrogen_bonds_taken_from_them": 9, "ωB97M-V_charge_on_them_e": -0.63, "ωB97M-V_chemical_potential_less_that_with_no_outer_waters_kJ_per_mol": -34.3}]}, {"species": "[Pd(C₃H₂O₄)₂]²⁻", "spin": "singlet", "spins_tried": ["singlet"], "coordination_number": 4, "shape": "square planar", "bonds_to_the_centre": [{"donor": "carboxyl O of C₃H₂O₄", "B3LYP-D4_lengths_Å": [2.02, 2.02, 2.021, 2.021], "ωB97M-V_bond_orders": [0.35, 0.35, 0.35, 0.35]}], "ωB97M-V_charges_e": {"Pd": 0.97, "C₃H₂O₄, on average": -1.48}, "ωB97M-V_levels_eV": {"highest filled": -9.581, "lowest empty": 0.475}, "ωB97M-V_dipole_D": 5.25, "ωB97M-V_SMD_solvation_energy_kJ_per_mol": -701.2, "CCSD_T1_diagnostic": 0.02, "B3LYP-D4_zero_point_energy_kJ_per_mol": 288.1, "symmetry_number": 4, "searched": {"relaxations by the learned potential": 616, "constitutions ranked by DFT": 46, "forms that DFT began to relax": 15}, "other_forms": [{"form": "[Pd(C₃H₂O₄)₂(H₂O)]²⁻", "spin": "singlet", "shape": "square planar", "donors": {"carboxyl O of C₃H₂O₄": 3, "H₂O": 1}, "free_energy_above_it_with_no_outer_waters_kJ_per_mol": {"ωB97M-V": 34.0, "PBE0-D3(BJ)": 31.3, "r²SCAN-D4": 31.3, "LC-ωPBE-D3(BJ)": 34.6}}], "B3LYP-D4_harmonic_wavenumbers_cm⁻¹": "36 47 61 97 98 109 152 164 193 234 278 279 334 343 349 444 457 460 484 588 589 646 648 730 751 834 837 951 953 967 972 974 974 1157 1159 1292 1295 1322 1333 1387 1406 1408 1421 1620 1620 1635 1649 3051 3052 3165 3165", "B3LYP-D4_atoms_Å": "Pd 0.000 0.000 0.000; O 1.874 -0.229 -0.719; C 2.680 -1.138 -0.274; O 3.810 -1.297 -0.755; C 2.217 -2.001 0.896; C 0.879 -2.704 0.686; O -0.144 -1.983 0.358; O 0.787 -3.927 0.855; H 2.095 -1.329 1.764; H 2.988 -2.741 1.133; O -1.911 0.212 0.620; C -2.346 1.302 1.164; O -3.531 1.435 1.498; C -1.348 2.427 1.419; C -0.547 2.866 0.196; O 0.105 1.964 -0.463; O -0.512 4.061 -0.127; H -1.868 3.290 1.846; H -0.621 2.051 2.160", "its_clusters_with_outer_waters": [{"hydrogen_bonds_given_to_the_outer_waters": 0, "hydrogen_bonds_taken_from_them": 11, "ωB97M-V_charge_on_them_e": -0.62, "B3LYP-D4_bonds_to_the_centre_Å": {"carboxyl O of C₃H₂O₄": [2.01, 2.015, 2.015, 2.028]}, "ωB97M-V_chemical_potential_less_that_with_no_outer_waters_kJ_per_mol": -12.7}], "the_first_cluster's_B3LYP-D4_atoms_Å": "Pd 0.000 0.000 0.000; O 1.860 -0.229 -0.740; C 2.703 -1.060 -0.231; O 3.883 -1.101 -0.624; C 2.236 -1.978 0.886; C 0.918 -2.696 0.623; O -0.123 -1.986 0.321; O 0.857 -3.928 0.728; H 2.087 -1.339 1.774; H 3.016 -2.711 1.114; O -1.895 0.197 0.641; C -2.313 1.241 1.258; O -3.494 1.328 1.650; C -1.336 2.372 1.545; C -0.545 2.860 0.343; O 0.090 1.991 -0.376; O -0.492 4.072 0.085; H -1.862 3.212 2.008; H -0.600 1.979 2.270; O -4.579 3.663 2.673; H -5.447 3.399 3.009; H -4.185 2.831 2.323; O 0.418 2.804 -3.072; H 0.896 3.624 -2.827; H 0.174 2.448 -2.192; O 2.140 0.655 -3.422; H 1.566 1.456 -3.405; H 1.997 0.258 -2.538; O 4.508 1.245 -2.037; H 4.410 0.403 -1.537; H 3.804 1.160 -2.719; O -2.529 -2.800 1.728; H -1.790 -2.367 1.258; H -3.307 -2.208 1.607; O 1.608 4.948 -1.584; H 0.822 4.749 -1.029; H 2.273 4.325 -1.223; O -4.750 -1.123 1.454; H -5.347 -1.198 2.213; H -4.353 -0.221 1.528; O -1.665 -5.150 0.463; H -0.754 -4.780 0.493; H -2.187 -4.431 0.879; O 2.910 2.748 -0.338; H 2.019 2.371 -0.471; H 3.498 2.238 -0.948; O 3.185 1.454 2.114; H 3.779 1.970 2.678; H 3.146 1.955 1.266; O -1.862 5.999 1.543; H -1.374 5.311 1.036; H -1.378 6.819 1.369; O 5.715 -2.982 0.252; H 6.502 -2.812 -0.285; H 5.058 -2.314 -0.053"}], "run_times": ["a search by a learned potential (OrbMol-v2, with a cheap continuum), with single points and forces by B3LYP-D4 in C-PCM water in PySCF, 3 runs (19 to 25 atoms): 153 to 550 s each on 16 vCPUs (AMD EPYC, Intel Xeon).", "relaxation of the likeliest forms by B3LYP-D4 in C-PCM water, in PySCF, 3 runs (19 to 22 atoms): 416 to 771 s each on 8 vCPUs (AMD EPYC, Intel Xeon).", "a search by a learned potential (OrbMol-v2, with a cheap continuum), with single points by B3LYP-D4 in C-PCM water in PySCF, 2 runs (3 to 9 atoms): 18 to 68 s each on 8 vCPUs (AMD EPYC).", "relaxation of the likeliest forms by B3LYP-D4 in C-PCM water, in PySCF, 2 runs (3 to 9 atoms): 17 to 71 s each on 4 vCPUs (AMD EPYC).", "vibrations by B3LYP-D4 in C-PCM water, in PySCF, 2 runs (3 to 9 atoms): 5 to 139 s each on 4 vCPUs (AMD EPYC).", "def2-TZVPD single points in PySCF, in four functionals in SMD water, and in ωB97M-V also in C-PCM and a vacuum, 9 runs (3 to 19 atoms): 11 to 1,051 s each on 4 vCPUs (AMD EPYC).", "vibrations by B3LYP-D4 in C-PCM water, in PySCF, 3 runs (16 to 22 atoms): 219 to 743 s each on 16 vCPUs (AMD EPYC).", "a search of outer waters by a learned potential (OrbMol-v2, with a cheap continuum), 5 runs (45 to 55 atoms): 874 to 1,586 s each on 32 vCPUs (AMD EPYC).", "relaxation with outer waters by B3LYP-D4 in C-PCM water, in PySCF, 6 runs (45 to 55 atoms): 764 to 1,463 s each on 16 vCPUs (AMD EPYC, Intel Xeon).", "vibrations with outer waters by B3LYP-D4 in C-PCM water, in PySCF, 8 runs (45 to 55 atoms): 1,426 to 2,370 s each on 32 vCPUs (AMD EPYC, Intel Xeon).", "def2-TZVPD single points in PySCF, in three functionals in SMD water, 2 runs (52 to 55 atoms): 890 to 1,681 s each on 32 vCPUs (AMD EPYC, Intel Xeon).", "def2-TZVPD single points in PySCF, in three functionals in SMD water, 3 runs (45 atoms): 601 to 664 s each on 16 vCPUs (AMD EPYC).", "a search by a learned potential (OrbMol-v2, with a cheap continuum and a closed-shell stand-in for the centre), with single points and forces by B3LYP-D4 in C-PCM water in PySCF (28 atoms): 1,637 s on 16 vCPUs (AMD EPYC).", "relaxation of the likeliest forms by B3LYP-D4 in C-PCM water, in PySCF (25 atoms): 957 s on 16 vCPUs (AMD EPYC).", "def2-TZVPD single points in PySCF, in four functionals in SMD water, and in ωB97M-V also in C-PCM and a vacuum (22 atoms): 669 s on 8 vCPUs (AMD EPYC).", "a search of outer waters by a learned potential (OrbMol-v2, with a cheap continuum), with a closed-shell stand-in for the centre (55 atoms): 1,305 s on 32 vCPUs (AMD EPYC)."]}